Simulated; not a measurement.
{"formula": "ZrMn6Ge6", "space_group": "P6/mmm", "property": "phonon spectrum", "method": {"name": "harmonic phonons by finite displacements in r²SCAN", "program": "The DFT code for the forces and phonopy 4.13 for the interpolation, with our own scripts for the force constants and sums", "known_error": "In our tests on crystals that r²SCAN makes magnetic metals, the highest optical frequency at Γ, without any longitudinal shift, was typically 4% from the measured one and at worst 19% (12 crystals), but it gave a stable ferromagnet (hcp Co) a large imaginary mode in two programs."}, "notes": ["The force constants are from frozen waves at 8 distinct wavevectors, on a superlattice that is at least 16 Å across.", "The k-mesh stands for a supercell 41 Å across, and not the 48 or more that we aim at in a metal, to keep within our limits on one calculation's memory and time.", "The electrons are smeared by 0.15 eV, which weakens any anomaly that comes from the Fermi surface.", "The sums over the modes are given whether or not the crystal survives to each temperature, and leave out anharmonicity, thermal expansion, the electrons' part and the spins' part.", "The k-points can move a metal's low modes far: in our tests a denser mesh raised one by half in one metal, and made a large imaginary one real in another.", "An instability that the Fermi surface causes between the calculated wavevectors could be missed, as could a weak one to a uniform strain.", "The Debye temperature is that of a Debye spectrum with the same mean frequency, and can lie far from the usual one, which rests on the sound waves.", "The dispersion's lines are in the reciprocal axes of the conventional cell, and run from Γ up to the wave that doubles the primitive cell. A point with * is interpolated, which is least sure for the lowest branches, and can make a real mode imaginary.", "The remaining notes are on the crystal's structure and ground state.", "r²SCAN can give a metal moments that are too large, or that the real one lacks, and can choose the wrong order."], "caution": "Some of these results are doubtful; see the notes after them.", "structure": {"cell": {"a": 5.104, "c": 8.147}, "sites": [["Zr", "1a", 0, 0, 0], ["Mn", "6i", 0.5, 0, 0.2499], ["Ge", "2c", "1/3", "2/3", 0], ["Ge", "2d", "1/3", "2/3", 0.5], ["Ge", "2e", 0, 0, 0.3393]], "relaxed_in": "r²SCAN", "starting_structure": "a measured one from the Crystallography Open Database"}, "values": {"has_imaginary_modes": false, "highest_frequency_cm-1": 354, "optical_frequencies_at_gamma_cm-1": [105, 105, 122, 122, 125, 125, 126, 147, 147, 166, 166, 183, 183, 188, 188, 196, 198, 199, 199, 205, 214, 218, 226, 226, 230, 237, 243, 284, 284, 287, 287, 290, 290, 313, 331, 354], "frequencies_at_zone_boundary_cm-1": {"A": [62, 62, 69, 69, 117, 128, 128, 130, 130, 131, 131, 131, 148, 148, 151, 179, 185, 185, 187, 187, 192, 200, 200, 201, 218, 219, 257, 260, 260, 263, 263, 285, 287, 287, 290, 290, 301, 341, 342], "M": [102, 108, 109, 118, 123, 128, 132, 140, 141, 141, 151, 152, 154, 157, 159, 169, 172, 173, 193, 194, 203, 204, 217, 218, 228, 232, 233, 239, 253, 254, 263, 266, 282, 286, 288, 288, 305, 328, 337], "L": [104, 112, 118, 118, 120, 132, 132, 137, 137, 141, 145, 147, 155, 158, 162, 167, 172, 175, 176, 185, 198, 201, 214, 221, 230, 230, 254, 256, 258, 261, 262, 263, 264, 266, 270, 294, 310, 331, 337]}, "dispersion_cm-1": {"(ζ, 0, 0)": {"ζ = 0": [0, 0, 0, 105, 105, 122, 122, 125, 125, 126, 147, 147, 166, 166, 183, 183, 188, 188, 196, 198, 199, 199, 205, 214, 218, 225, 225, 230, 237, 243, 284, 284, 287, 287, 290, 290, 313, 331, 354], "ζ = 1/4": [61, 67, 102, 107, 119, 123, 126, 130, 130, 139, 147, 150, 158, 159, 177, 184, 186, 190, 191, 194, 204, 205, 206, 211, 218, 222, 226, 231, 247, 264, 274, 276, 281, 284, 288, 292, 310, 326, 343], "ζ = 1/2": [102, 108, 109, 118, 123, 128, 132, 140, 141, 141, 151, 152, 154, 157, 159, 169, 172, 173, 193, 194, 203, 204, 217, 218, 228, 232, 233, 239, 253, 254, 263, 266, 282, 286, 288, 288, 305, 328, 337]}, "(ζ, ζ, 0)": {"ζ = 0": [0, 0, 0, 105, 105, 122, 122, 125, 125, 126, 147, 147, 166, 166, 183, 183, 188, 188, 196, 198, 199, 199, 205, 214, 218, 225, 225, 230, 237, 243, 284, 284, 287, 287, 290, 290, 313, 331, 354], "ζ = 1/3*": [105, 115, 122, 122, 127, 127, 129, 136, 136, 147, 147, 147, 149, 149, 174, 185, 185, 186, 186, 200, 200, 206, 212, 217, 217, 224, 233, 239, 245, 246, 261, 261, 282, 291, 291, 309, 309, 320, 320], "ζ = 1/2": [102, 108, 109, 118, 123, 128, 132, 140, 141, 141, 151, 152, 154, 157, 159, 169, 172, 173, 193, 194, 203, 204, 217, 218, 228, 232, 233, 239, 253, 254, 263, 266, 282, 286, 288, 288, 305, 328, 337]}, "(0, 0, ζ)": {"ζ = 0": [0, 0, 0, 105, 105, 122, 122, 125, 125, 126, 147, 147, 166, 166, 183, 183, 188, 188, 196, 198, 199, 199, 205, 214, 218, 225, 225, 230, 237, 243, 284, 284, 287, 287, 290, 290, 313, 331, 354], "ζ = 1/4*": [34, 34, 66, 92, 92, 125, 125, 127, 127, 132, 148, 148, 149, 149, 180, 184, 184, 187, 187, 194, 197, 199, 199, 200, 209, 231, 240, 240, 248, 266, 278, 278, 287, 287, 290, 290, 309, 334, 350], "ζ = 1/2": [62, 62, 69, 69, 117, 128, 128, 130, 130, 131, 131, 131, 148, 148, 151, 179, 185, 185, 187, 187, 192, 200, 200, 201, 218, 219, 257, 260, 260, 263, 263, 285, 287, 287, 290, 290, 301, 341, 342]}}, "density_of_states": {"bin_width_cm-1": 20, "percent_of_modes": [0, 0, 0, 1, 2, 6, 13, 13, 7, 11, 9, 5, 7, 10, 6, 3, 4, 1]}, "mean_frequency_cm-1": 200, "mean_frequency_by_element_cm-1": {"Zr": 158, "Mn": 235, "Ge": 171}, "debye_temperature_of_the_mean_frequency_K": 383, "widest_gap_cm-1": 0, "zero_point_energy_meV_per_atom": 37.1, "vibrational_free_energy_meV_per_atom": {"50 K": 37, "100 K": 35, "200 K": 20, "298 K": -5, "600 K": -123, "1000 K": -338}, "vibrational_entropy_J_per_K_mol_atoms": {"50 K": 1.5, "100 K": 7.6, "200 K": 19.7, "298 K": 28.5, "600 K": 45.2, "1000 K": 57.7}, "isochoric_heat_capacity_J_per_K_mol_atoms": {"50 K": 4.4, "100 K": 13.4, "200 K": 20.8, "298 K": 22.9, "600 K": 24.4, "1000 K": 24.8}, "isochoric_specific_heat_at_298_K_J_per_g_K": 0.348, "mean_on_site_force_constant_N_per_m": {"Zr": 147, "Mn": 191, "Ge": 140}, "rms_displacement_along_one_axis_at_298_K_Å": {"Zr": 0.067, "Mn": 0.062, "Ge": 0.071}, "rms_displacement_along_one_axis_at_0_K_Å": {"Zr": 0.036, "Mn": 0.038, "Ge": 0.039}, "rms_displacement_by_axis_at_298_K_Å": {"Zr": {"c": 0.067, "perpendicular to c": 0.068}, "Mn": {"c": 0.064, "perpendicular to c": 0.061}, "Ge": {"c": 0.06, "perpendicular to c": 0.075}}}, "ground_state": {"method": "r²SCAN", "program": "dft", "energy_above_hull_meV_per_atom": 4, "magnetic_order": "antiferromagnetic"}, "notes_on_the_results": {"notes": ["The zone's boundary is listed only where a wave doubles the cell. The softest mode there has 66% of its kinetic energy on Ge and 34% on Mn, and moves the atoms mostly perpendicular to c. Ge moves furthest.", "The spectrum has no gap wider than 6 cm⁻¹.", "It's calculated as a metal, without LO–TO splitting, so if the real crystal has a gap, the top of each band of modes may be too low.", "The forces are those of its calculated antiferromagnetic order at 0 K."]}, "run_times": {"this_property": ["r²SCAN single point, 29 runs (spin-polarised): from 27 s (26 atoms, 192 k-points) to 6.8 min (52 atoms, 96 k-points) on 16 vCPUs (AMD EPYC), summing to 1.9 h.", "r²SCAN single point, 24 runs (104 atoms, 48 k-points, spin-polarised): 7.2 to 12 min each on 32 vCPUs, summing to 3.3 h.", "phonopy, phonon spectrum and thermal properties from given force constants (13 atoms): 2 s on 4 vCPUs (Intel Xeon).", "phonopy, phonon density of states from given force constants (13 atoms): 2 s on 4 vCPUs (Intel Xeon).", "phonopy, phonon dispersion from given force constants (13 atoms): 1 s on 4 vCPUs (Intel Xeon).", "Together these used 137 vCPU-hours."]}}